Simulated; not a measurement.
{"formula": "AlAs", "crystal": "AlAs", "space_group": "F-43m", "property": "how much a point defect lowers the lattice thermal conductivity", "of": {"defect": "Zn on Al's site", "site": "4a (0, 0, 0)", "charge": -1, "unpaired_electrons": 0, "guest's_distance_from_that_site_in_r²SCAN_Å": 0.0, "masses_amu": {"Zn": 65.4, "Al": 27.0}, "1e20_per_cm3_as_percent_of_the_atoms": 0.23}, "series": ["Defects on Al's site in AlAs, at a charge of −1, as scatterers of heat", "Zn on Al's site in AlAs, at each charge, as a scatterer of heat", "Zn on Al's site in different crystals, at a charge of −1, as a scatterer of heat"], "method": {"programs": "VASP 6.6.1 for the forces, phono3py 4.13 for three-phonon scattering and the Boltzmann equation, FourPhonon 1.3 for four-phonon scattering, and our own scripts for the sum over the three lowest branches, isotope scattering (by Tamura's formula), relaxations, force constants and T-matrix", "steps": ["The defect's spin and starting structure were taken from a separate search of ours in VASP, among several structures. By that search's energies in r²SCAN, set against HSE06's band edges, this is its stable charge for Fermi levels from 0.36 to 2.09 eV above the valence-band top, in a gap of 2.09 eV.", "It was relaxed in r²SCAN in supercells of 64 and 216 sites, and from r²SCAN's structure in HSE06 and in PBEsol in 64, each at that method's own lattice constants, in a uniform background charge. Since one k-point can distort a defect in the small supercell, r²SCAN relaxed it there with 4 symmetric ones, and the force that one alone then leaves was taken out of the other two methods' relaxations. Its distances and stretching constants are given for the large supercell in r²SCAN, and for the small one in the other two.", "In each of those, force constants were calculated for the guest and its first neighbours, and for any far-moved or spin-bearing atoms and their neighbours, by moves of ±0.02 Å, with symmetry used for equivalent atoms. In r²SCAN's small supercell that was done for the nearest 17 atoms, out to about the second neighbours, and every method takes the outer ones' part from there. HSE06 and PBEsol take the change from the small supercell to the large one from r²SCAN. Further out, to about 11 Å, the change in the force constants comes from the defect's strain and the pure crystal's third-order constants.", "Each phonon's rate of scattering is the T-matrix's, which holds to all orders for one defect in an endless crystal (after Mingo and others, 2010). It's averaged over the defect's orientations, multiplied by the concentration, and added to the phonon's other rates. A rate that is given for a frequency is a weighted mean over the phonons within about 12% of it, each scaled to it as the fourth power (or within about 20% and as the square, for the pure crystal's). So near a sharp resonance it can be far from the rate at that very frequency. Mass and bonds interfere, so their separate parts don't add up to the whole. A resonance here is a frequency at which one scattering channel's phase shift rises through an odd multiple of π/2, where that channel scatters as strongly as it can. It may be sharp or very broad, and is counted only if the shift goes on by at least 0.1π before it falls back. The shifts are found with the crystal's spectrum smoothed over about 0.2% of its highest frequency, so a resonance that needs a sharper feature of that spectrum, such as a flat band's edge, isn't counted. In 200 tests on coarser grids of frequencies and wavevectors, 96% gave the same result within 3%. In the others the lowest resonance moved by up to 60%, or was found on only one grid.", "The pure crystal was relaxed in each method, at 0 K and with no thermal expansion. HSE06's was relaxed in r²SCAN with the hybrid's change in the forces and stress added, as found in a supercell of 64 atoms.", "Its harmonic force constants come from moving each atom by ±0.02 Å, in r²SCAN in a supercell of 216 atoms. HSE06's and PBEsol's are those, plus the method's own difference from r²SCAN in 64 atoms. Each supercell has one k-point, away from Γ, and a cutoff of 420 eV. The dipoles' long-range part has VASP's Born charges in PBEsol, and the electronic permittivity in r²SCAN from our DFT code. It's multiplied by 0.99 in HSE06 and 0.89 in PBEsol, as fitted to their distant force constants.", "Its third- and fourth-order constants were fitted to the forces in small, randomly shaken supercells, in r²SCAN and in PBEsol. HSE06 has no fit of its own. It takes r²SCAN's, with the third order multiplied by 1.01, the ratio of the two methods' cubic forces in one shaken supercell.", "The conductivity is the lattice's alone, with three-phonon, four-phonon and natural isotope scattering, and is a mean over directions unless one is named. Relaxation times were summed over a mesh of 29,791 wavevectors, except in the three lowest branches, which our own script summed over 6,000 distinct ones that crowd towards Γ. There the three- and four-phonon rates are interpolated, with the three-phonon ones near Γ calculated on meshes two and four times as fine. For longer waves than were calculated, both are taken to fall as the square of the frequency. What the full solution of the Boltzmann equation adds to the relaxation times' result was taken from a mesh of 9,261 wavevectors, and the tunnelling between branches was added."], "known_error": "This method missed our pass mark against measurements at 300 K. For 11 impurities that give few free carriers, r²SCAN's added thermal resistivity is typically off by a factor of 1.6, either way, where the mark was 1.5. The worst three are off by 2.5 to 3, and the conductivity itself typically by 22%. Of 21 pairs of their samples that differ clearly, 15 are in the right order. A twelfth impurity gave no result. It's much worse for dopants that give free carriers. For five in Si, 3C-SiC and GaN, the measured added resistivity is typically four times r²SCAN's, and can be far more, probably because the carriers' own scattering is left out. So these values aren't those of a crystal with that many free carriers. The change in the force constants is cut off beyond the nearest atoms, in every method alike. Against r²SCAN's own forces for a frozen sound wave, on ten dopants, that put the bonds' part of the scattering off by about 10% in the middle of the acoustic band, and by a typical factor of 1.5 (2.7 at worst) at the lowest frequencies tested, either way. Against published calculations of 12 defects, r²SCAN's added resistivity is within 40% for nine. For three shallow dopants it's about two to four times smaller than theirs, which we haven't explained."}, "results": {"r²SCAN": {"mean_conductivity_at_300_K_without_free_carriers_W_per_m_K": {"pure": 99.9, "1e17 per cm³": 99.7, "1e18 per cm³": 98.0, "1e19 per cm³": 85.0, "1e20 per cm³": 48.9, "1e21 per cm³": 20.6}, "defects_per_cm3_that_lower_it_by": {"a tenth": 6e+18, "half": 9.4e+19}, "with_1e20_defects_per_cm3": {"fall_at_300_K_percent": 51, "added_thermal_resistivity_at_300_K_m_K_per_kW": 10, "conductivity_at_300_K_with_part_of_the_scattering_W_per_m_K": {"the change of mass alone": 66.5, "the change of the bonds alone": 75.6}, "other_conductivities_W_per_m_K": {"at 200 K": {"pure": 173, "with_defects": 69.8}, "at 400 K": {"pure": 68.4, "with_defects": 38.2}, "at 600 K": {"pure": 39.9, "with_defects": 26.5}, "with boundaries that limit free paths to 20 nm, at 300 K": {"pure": 9.52, "with_defects": 7.63}, "with boundaries that limit free paths to 100 nm, at 300 K": {"pure": 27.6, "with_defects": 17.2}, "with boundaries that limit free paths to 1000 nm, at 300 K": {"pure": 68.7, "with_defects": 33.0}}, "below_which_half_of_the_heat_is_carried_by_relaxation_times_at_300_K": {"frequency_THz": {"pure": 2.5}, "free_path_nm": {"pure": 350}}, "mean_scattering_rates_of_phonons_at_300_K_per_ns": {"0.5 THz": {"by_the_defects": 0.006, "by_their_mass_alone": 0.0042, "by_their_bonds_alone": 0.0015, "in_the_pure_crystal": 1.0}, "1 THz": {"by_the_defects": 0.14, "by_their_mass_alone": 0.081, "by_their_bonds_alone": 0.025, "in_the_pure_crystal": 3.3}, "1.5 THz": {"by_the_defects": 1.4, "by_their_mass_alone": 0.58, "by_their_bonds_alone": 0.16, "in_the_pure_crystal": 4.8}, "2 THz": {"by_the_defects": 21, "by_their_mass_alone": 3.5, "by_their_bonds_alone": 1.1, "in_the_pure_crystal": 7.1}, "3 THz": {"by_the_defects": 50, "by_their_mass_alone": 20, "by_their_bonds_alone": 22, "in_the_pure_crystal": 18}, "4 THz": {"by_the_defects": 38, "by_their_mass_alone": 12, "by_their_bonds_alone": 18, "in_the_pure_crystal": 54}}}, "lowest_resonance": "none up to 4.5 THz, below which over 90% of the pure crystal's heat is carried", "the_guest's_neighbours": [{"to": "4 As", "distance_Å": 2.45, "stretching_constant_eV_per_Å2": 4.3}], "Al's_neighbours_in_the_pure_crystal": [{"to": "4 As", "distance_Å": 2.46, "stretching_constant_eV_per_Å2": 5.8}], "principal_stiffnesses_against_moving_that_atom_alone_eV_per_Å2": {"Zn": [6.6, 6.6, 6.6], "Al in the pure crystal": [10.1, 10.1, 10.1]}}, "HSE06": {"mean_conductivity_at_300_K_without_free_carriers_W_per_m_K": {"pure": 99.6, "1e17 per cm³": 99.4, "1e18 per cm³": 97.6, "1e19 per cm³": 84.8, "1e20 per cm³": 48.9, "1e21 per cm³": 20.1}, "defects_per_cm3_that_lower_it_by": {"a tenth": 6e+18, "half": 9.5e+19}, "with_1e20_defects_per_cm3": {"fall_at_300_K_percent": 51, "added_thermal_resistivity_at_300_K_m_K_per_kW": 10, "conductivity_at_300_K_with_part_of_the_scattering_W_per_m_K": {"the change of mass alone": 66.9, "the change of the bonds alone": 74.3}, "other_conductivities_W_per_m_K": {"at 200 K": {"pure": 173, "with_defects": 69.7}, "at 400 K": {"pure": 68.3, "with_defects": 38.3}, "at 600 K": {"pure": 40.2, "with_defects": 26.6}, "with boundaries that limit free paths to 20 nm, at 300 K": {"pure": 9.58, "with_defects": 7.62}, "with boundaries that limit free paths to 100 nm, at 300 K": {"pure": 27.6, "with_defects": 17.1}, "with boundaries that limit free paths to 1000 nm, at 300 K": {"pure": 68.2, "with_defects": 32.9}}, "below_which_half_of_the_heat_is_carried_by_relaxation_times_at_300_K": {"frequency_THz": {"pure": 2.5}, "free_path_nm": {"pure": 360}}, "mean_scattering_rates_of_phonons_at_300_K_per_ns": {"0.5 THz": {"by_the_defects": 0.0065, "by_their_mass_alone": 0.0042, "by_their_bonds_alone": 0.0018, "in_the_pure_crystal": 1.1}, "1 THz": {"by_the_defects": 0.15, "by_their_mass_alone": 0.082, "by_their_bonds_alone": 0.031, "in_the_pure_crystal": 3.3}, "1.5 THz": {"by_the_defects": 1.6, "by_their_mass_alone": 0.6, "by_their_bonds_alone": 0.21, "in_the_pure_crystal": 4.5}, "2 THz": {"by_the_defects": 26, "by_their_mass_alone": 3.7, "by_their_bonds_alone": 1.5, "in_the_pure_crystal": 7.2}, "3 THz": {"by_the_defects": 49, "by_their_mass_alone": 20, "by_their_bonds_alone": 26, "in_the_pure_crystal": 19}, "4 THz": {"by_the_defects": 38, "by_their_mass_alone": 12, "by_their_bonds_alone": 19, "in_the_pure_crystal": 46}}}, "lowest_resonance": "none up to 4.5 THz, below which over 90% of the pure crystal's heat is carried", "the_guest's_neighbours": [{"to": "4 As", "distance_Å": 2.46, "stretching_constant_eV_per_Å2": 4.4}], "Al's_neighbours_in_the_pure_crystal": [{"to": "4 As", "distance_Å": 2.46, "stretching_constant_eV_per_Å2": 5.9}], "principal_stiffnesses_against_moving_that_atom_alone_eV_per_Å2": {"Zn": [6.7, 6.7, 6.7], "Al in the pure crystal": [10.2, 10.2, 10.2]}}, "PBEsol": {"mean_conductivity_at_300_K_without_free_carriers_W_per_m_K": {"pure": 70.6, "1e17 per cm³": 70.6, "1e18 per cm³": 69.9, "1e19 per cm³": 64.1, "1e20 per cm³": 42.5, "1e21 per cm³": 18.9}, "defects_per_cm3_that_lower_it_by": {"a tenth": 1.1e+19, "half": 1.8e+20}, "with_1e20_defects_per_cm3": {"fall_at_300_K_percent": 40, "added_thermal_resistivity_at_300_K_m_K_per_kW": 9.4, "conductivity_at_300_K_with_part_of_the_scattering_W_per_m_K": {"the change of mass alone": 53.8, "the change of the bonds alone": 60.4}, "other_conductivities_W_per_m_K": {"at 200 K": {"pure": 122, "with_defects": 62.0}, "at 400 K": {"pure": 48.3, "with_defects": 32.4}, "at 600 K": {"pure": 28.2, "with_defects": 21.5}, "with boundaries that limit free paths to 20 nm, at 300 K": {"pure": 8.2, "with_defects": 6.74}, "with boundaries that limit free paths to 100 nm, at 300 K": {"pure": 21.5, "with_defects": 14.7}, "with boundaries that limit free paths to 1000 nm, at 300 K": {"pure": 47.8, "with_defects": 28.3}}, "below_which_half_of_the_heat_is_carried_by_relaxation_times_at_300_K": {"frequency_THz": {"pure": 2.1}, "free_path_nm": {"pure": 310}}, "mean_scattering_rates_of_phonons_at_300_K_per_ns": {"0.5 THz": {"by_the_defects": 0.0076, "by_their_mass_alone": 0.0054, "by_their_bonds_alone": 0.0017, "in_the_pure_crystal": 1.4}, "1 THz": {"by_the_defects": 0.19, "by_their_mass_alone": 0.11, "by_their_bonds_alone": 0.029, "in_the_pure_crystal": 3.4}, "1.5 THz": {"by_the_defects": 2.7, "by_their_mass_alone": 0.91, "by_their_bonds_alone": 0.24, "in_the_pure_crystal": 5.1}, "2 THz": {"by_the_defects": 54, "by_their_mass_alone": 8.0, "by_their_bonds_alone": 3.0, "in_the_pure_crystal": 14}, "3 THz": {"by_the_defects": 33, "by_their_mass_alone": 13, "by_their_bonds_alone": 18, "in_the_pure_crystal": 35}, "4 THz": {"by_the_defects": 31, "by_their_mass_alone": 10, "by_their_bonds_alone": 18, "in_the_pure_crystal": 43}}}, "lowest_resonance": "none up to 4.4 THz, below which over 90% of the pure crystal's heat is carried", "the_guest's_neighbours": [{"to": "4 As", "distance_Å": 2.44, "stretching_constant_eV_per_Å2": 4.5}], "Al's_neighbours_in_the_pure_crystal": [{"to": "4 As", "distance_Å": 2.46, "stretching_constant_eV_per_Å2": 5.8}], "principal_stiffnesses_against_moving_that_atom_alone_eV_per_Å2": {"Zn": [6.7, 6.7, 6.7], "Al in the pure crystal": [9.6, 9.6, 9.6]}}}, "agreement": "At 300 K, 1e20 of these defects per cm³ lower the mean conductivity by 51% in r²SCAN, 51% in HSE06 and 40% in PBEsol. So the methods agree closely on the added resistivity, whose largest value is 1.12 times the smallest. Beside that of the Al that it replaces, the guest's mean stiffness is 34% lower in r²SCAN, 35% lower in HSE06 and 30% lower in PBEsol. In r²SCAN and PBEsol the change of mass alone scatters more than that of the bonds; in HSE06 the changes of mass and of the bonds scatter about equally. None of them has a resonance in the range that was searched.", "structure": {"host": {"cell_in_Å": {"r²SCAN": {"a": 5.677}, "HSE06": {"a": 5.676}, "PBEsol": {"a": 5.682}}, "sites_in_r²SCAN": [["Al", "4a", 0.0, 0.0, 0.0], ["As", "4c", 0.25, 0.25, 0.25]], "starting_structure": "a measured one from the Crystallography Open Database"}, "the_guest's_place_in_r²SCAN_as_fractions_of_the_cell": [0.0, 0.0, 0.0], "nearby_atoms_in_r²SCAN_in_Å_from_the_guest_with_x_along_a_and_y_in_the_plane_of_a_and_b": [["Zn", 0.0, 0.0, 0.0], ["As", 1.42, 1.42, 1.42], ["As", -1.42, -1.42, 1.42], ["As", -1.42, 1.42, -1.42], ["As", 1.42, -1.42, -1.42], ["Al", 2.82, 2.82, 0.03], ["Al", -2.82, -2.82, 0.03], ["Al", -2.82, 0.03, -2.83], ["Al", -0.03, 2.82, -2.82], ["Al", 2.82, 0.03, 2.82], ["Al", -0.03, -2.82, 2.82], ["Al", 2.82, -2.82, -0.03], ["Al", 0.03, -2.82, -2.83], ["Al", 2.82, -0.03, -2.82], ["Al", -2.82, 2.82, -0.03], ["Al", -2.82, -0.03, 2.82], ["Al", 0.03, 2.82, 2.82]]}, "notes": {"on all the methods": ["These values are for this defect alone, spread at random, with no clusters or precipitates. The higher concentrations may be far more than the crystal can dissolve.", "A charged defect comes with free carriers or with other defects that balance its charge, and their own scattering is left out, as is any heat that carriers conduct. For a shallow dopant, the free carriers can scatter more than the dopant does.", "The charge's pull on the ions is included only within the supercell. In 16 tests in r²SCAN, carrying it on to 11 Å by Coulomb's law typically raised the added resistivity by about 10% (from −4 to +21%), so it's probably a little low here, unless other charges screen that pull. The rates at the lowest frequencies typically rose by half, and at most nearly threefold, while some others fell. In 56 more tests it moved the lowest resonance by over 10% in about a tenth, and at most by a factor of two.", "Spin–orbit coupling is left out.", "In r²SCAN, the added resistivity at 1e20 per cm³ changes by 0.8% without the finest mesh of wavevectors, by relaxation times, and by 0.54% if the second neighbours' own force constants come from the strain alone.", "The pure crystal's own force constants and scattering rates were calculated once beforehand, in 100 core-hours, which the runs below leave out.", "VASP prints its BRMIX warning once in a charged cell's first, rough run, since that starts from neutral atoms' density. That one is harmless."]}, "run_times": ["r²SCAN relaxation in VASP, 2 runs (64 to 216 atoms): 579 to 1,424 s each on 32 vCPUs (AMD EPYC).", "r²SCAN relaxation in VASP (64 atoms): 165 s on 16 vCPUs (AMD EPYC).", "r²SCAN force constants in VASP (64 atoms): 531 s on 16 vCPUs (AMD EPYC).", "the change in the force constants, and the supercell's stability, 4 runs: 1 to 2 s each on 4 vCPUs (AMD EPYC, Intel Xeon).", "r²SCAN force constants in VASP, 2 runs (216 atoms): 916 to 1,326 s each on 32 vCPUs (Intel Xeon).", "the T-matrix, and the Boltzmann equation in phono3py, 3 runs: 268 to 428 s each on 16 vCPUs (AMD EPYC, Intel Xeon).", "the scattering's phase shifts, for any resonances, 3 runs: 78 to 94 s each on 16 vCPUs (AMD EPYC).", "HSE06 relaxation in VASP (64 atoms): 323 s on 16 vCPUs (Intel Xeon).", "HSE06 force constants in VASP (64 atoms): 1,221 s on 16 vCPUs (AMD EPYC).", "PBEsol relaxation in VASP (64 atoms): 62 s on 16 vCPUs (AMD EPYC).", "PBEsol force constants in VASP (64 atoms): 171 s on 16 vCPUs (AMD EPYC)."]}